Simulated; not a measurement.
{"formula": "CsReCl6", "space_group": "R-3", "property": "a calculation that gave no result", "of": {"calculation": "magnetocrystalline anisotropy", "settings": {"functional": "r2SCAN", "self-consistent": false}}, "method": {"name": "magnetocrystalline anisotropy, for the crystal as relaxed in r²SCAN+rVV10", "program": "dft"}, "notes": ["The remaining notes are on the crystal's structure and ground state.", "Without a U, r²SCAN+rVV10 can turn an insulating oxide or halide with moments into a metal.", "The magnetic orders were compared without spin–orbit coupling, which is strong on Re, and can change which is lowest.", "r²SCAN+rVV10 can give a metal moments that are too large, or that the real one lacks, and can choose the wrong order."], "caution": "The crystal's structure or ground state is in some doubt; see the notes after the results.", "structure": {"cell": {"a": 9.246, "c": 8.751}, "sites": [["Cs", "3a", 0, 0, 0], ["Re", "3b", 0, 0, 0.5], ["Cl", "18f", 0.046, 0.2235, 0.6531]], "relaxed_in": "r²SCAN+rVV10", "starting_structure": "a calculated one, made by putting other elements into a structure from the Materials Project or the Crystallography Open Database and relaxing it with the learned potential PET-OMat"}, "ground_state": {"method": "r²SCAN+rVV10", "program": "dft", "energy_above_hull_meV_per_atom": 6, "magnetic_order": "ferromagnetic"}, "notes_on_the_results": {"notes": ["The anisotropy is not settled, since the spins' response to spin–orbit coupling could not be solved.", "The remaining notes are on the crystal's structure and ground state.", "The Re ions lie on a symmetry axis and, by a rough count from the net moment, may have their d level partly filled. Uniform strains that split it led to no clearly lower state, but no run started from a Jahn–Teller distortion that alternates from ion to ion. So r²SCAN+rVV10 could have missed a gap that needs such a distortion, or an order of the orbitals or charges.", "Spin–orbit coupling takes the ground state's density of states at the Fermi level from 0.48 to 0.35 per eV per atom."]}, "run_times": {"this_calculation": ["r²SCAN single point with force-theorem magnetic anisotropy, stopped by an error (8 atoms, 160 k-points, spin-polarised): 17 s on 16 vCPUs (Intel Xeon)."]}}